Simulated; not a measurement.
{"property": "adsorption energy", "adsorbate": "SiMe3(NEt2)", "adsorbate_name": "(diethylamino)trimethylsilane", "adsorbate_formula": "C7H19NSi", "surface": "W(110), with half a layer of O in threefold hollows (2×1)", "series": ["Adsorption of trimethylsilyl compounds, Me3SiX, on W(110), with half a layer of O in threefold hollows (2×1), changing the group X", "Adsorption of SiMe3(NEt2) on metals with adsorbed O, changing the metal, with its usual cover of O"], "definition": "The energy of the slab with one adsorbate, less those of the relaxed clean slab and the free adsorbate, so that a negative one means binding. It has no zero-point, thermal or spin–orbit term.", "method": "Plane-wave PAW DFT, with a dipole correction and Gaussian smearing of 0.2 eV, extrapolated to none. r²SCAN+rVV10 relaxed the slabs at a cutoff of 570 eV with a Γ-centred 3×3 mesh. rev-vdW-DF2 and vdW-DF2 each relaxed the lowest structure and its references again, with no search of its own (so a looser form may be lower in it) and with the slab scaled to its own lattice, at 510 eV (570 for vdW-DF2). The free adsorbate is in a box, at Γ with 0.01 eV of smearing, relaxed from a conformer that the learned potential OrbMol chose. The DFT code's cutoffs are the middle of a smooth edge, and its single points have its search for lower electronic states. The slab's runs have no spin.", "slab": "The slab was cut from the bulk crystal, with 4 atomic layers. The lowest 2 are held at the bulk's places. Its cell has 64 W and 8 O, and one adsorbate on one side, which is 0.88 per nm².", "search": "The learned potential PET-MAD with D3 and another learned potential proposed poses from 240 starts and 48 further moves. DFT took a few steps in 10 trials, and went on to relax 4. The search was for the whole molecule, and didn't look for its reactions, whose products may lie much lower. Starts were put in contact, so a barrier may lie between the gas and a structure here.", "known_errors": "This sort of face wasn't checked against measurements. On others r²SCAN+rVV10 mostly bound small adsorbates too strongly, with mean errors of 23% for atoms, radicals and CO on bare metals, 31% for other molecules there and 41% on bare conducting compounds. Against the RPA on its own structures, on Cu, Ru, Mo and TiN, r²SCAN+rVV10 bound molecules more strongly by 0.42 eV on average (44%, in 38 cases), and atoms and radicals by 0.45 eV (12%, in 17). rev-vdW-DF2 did so by 21% and 13%. In 70 random cases, two searches that were at least as thorough as this one differed by over 0.05 eV in five (by up to 1.2 eV, or about 50%), and in a sixth only one of them found a minimum with the molecule whole. So a lower structure is missed in a few per cent or more. In 25 cases, 1.3 to 2 times the area moved the energy by 0.02 eV on average (1%), and 0.19 at most. On ten metallic faces two more held layers moved CO's and O's energies by 0.06 eV on average (2%), and by 0.13 at most.", "adsorption_energy_eV": {"r²SCAN+rVV10": -0.95, "rev-vdW-DF2": -0.82, "vdW-DF2": -0.7}, "agreement": "The 3 functionals agree on the sign. They span 0.25 eV, or 26% of r²SCAN+rVV10's value.", "log10_of_the_desorption_rate_per_s": {"about": "Only an estimate, which takes the binding energy for the barrier. Its prefactor of 1e16 per second is assumed, and could be off by two or three powers of ten. Each 0.1 eV of error in the energy is about another, and r²SCAN+rVV10 mostly binds too strongly, so the true rate is probably higher, and may lie outside the range. A reaction may come first.", "150 °C": {"r²SCAN+rVV10": 5, "range_over_the_functionals": [5, 8]}, "300 °C": {"r²SCAN+rVV10": 8, "range_over_the_functionals": [8, 10]}}, "in_r²SCAN+rVV10": {"geometry": {"about": "A bond here is a distance within 0.4 Å of the sum of two covalent radii, or 0.3 Å with H, and a partial one within about 0.7 Å.", "binding": "Its H is near enough to the surface's W for a long or partial bond.", "bonds_to_the_surface": {"adsorbate H (which had bonds to 1 C) to surface W (which had 2 O among its neighbours)": {"ang": [2.29], "bond_index_ICOBI": [0.07]}}, "height_of_its_lowest_C_over_the_outermost_O_ang": 2.08, "its_most_changed_bonds_free_and_adsorbed_ang": {"C–H": [[1.096, 1.157], [1.098, 1.092], [1.093, 1.098], [1.091, 1.094]], "C–N": [[1.457, 1.42], [1.454, 1.459]], "Si–N": [[1.728, 1.757]]}, "largest_move_in_the_slab_but_for_H_ang": {"W": 0.03}, "shortest_distance_to_its_periodic_images_ang": 4.26}, "parts_of_the_energy_eV": {"straining_the_slab": 0.02, "straining_the_adsorbate": 0.17, "between_its_periodic_images_without_the_slab": -0.01, "joining_the_two_in_those_shapes": -1.13}, "rVV10's_term_within_the_whole_eV": -0.7, "bader_charges_e": {"net_on_the_adsorbate's_atoms": 0.13, "at_its_closest_bonds_before_and_after": {"adsorbate H (which had bonds to 1 C)": [-0.03, -0.09], "surface W (which had 2 O among its neighbours)": [0.64, 0.66]}}, "dipole_of_the_free_adsorbate_debye": 0.35, "work_function_clean_and_covered_eV": [5.13, 4.32], "d_band_centre_of_the_clean_site_from_the_fermi_level_eV": {"W": -0.11}, "structure": {"about": "In Å, from the slab's nearest atom, with z along the outward normal.", "cell_ang": [[10.951, 0.0, 0.0], [-3.65, 10.325, 0.0], [0.0, 0.0, 29.0]], "adsorbate": ["Si 0.15 -2.34 4.59", "C 0.02 -1.64 6.32", "H -0.40 -0.63 6.30", "H 1.00 -1.58 6.81", "H -0.63 -2.25 6.95", "C -1.58 -2.39 3.87", "H -2.27 -2.76 4.63", "H -1.94 -1.42 3.53", "H -1.62 -3.08 3.02", "C 0.86 -4.06 4.62", "H 0.95 -4.46 3.61", "H 0.18 -4.71 5.18", "H 1.84 -4.12 5.10", "C 1.62 1.17 3.73", "C 0.85 -0.03 3.20", "N 1.23 -1.32 3.65", "C 2.64 -1.66 3.50", "C 3.50 -1.49 4.74", "H 1.51 1.24 4.82", "H 2.69 1.11 3.49", "H 1.23 2.08 3.28", "H -0.22 0.11 3.33", "H 1.01 0.02 2.05", "H 2.73 -2.70 3.15", "H 3.06 -1.04 2.70", "H 4.54 -1.74 4.51", "H 3.47 -0.47 5.11", "H 3.17 -2.15 5.55"], "nearest_atoms_of_the_slab": ["W 0.00 0.00 0.00", "O -0.53 -1.68 1.10", "O 4.97 -1.66 1.12", "O 0.40 -4.24 1.12", "O -1.44 0.93 1.12", "W 2.62 0.10 -0.09", "O 4.05 0.92 1.12", "W 3.53 -2.48 -0.08", "W -1.96 -2.49 -0.09", "O 3.14 3.50 1.12", "W 0.90 -2.59 -0.04", "O 1.31 -6.82 1.12", "W 1.70 2.69 -0.09", "W -1.04 -5.06 -0.08", "W 5.47 -0.01 -0.03", "W 1.81 -5.17 -0.03", "W -0.93 2.57 -0.02"]}}, "as_the_other_functionals_relaxed_it": {"rev-vdW-DF2": {"lattice_longer_by_percent": 0.3, "distance_from_its_H_to_W_ang": 2.42}, "vdW-DF2": {"lattice_longer_by_percent": 2.7, "binding": "No atom of it is within bonding distance of the surface, and it has no ordinary hydrogen bond.", "distance_from_its_H_to_W_ang": 2.87}}, "orbital_levels_from_the_vacuum_eV": {"about": "An empty level within 1.2 eV of the vacuum is left out.", "r²SCAN+rVV10": {"free_adsorbate": {"highest_filled": -4.85}}}, "runs_below": "They are those on the slab with its adsorbate, and any that ran out of memory. The references' had like inputs, and are left out with their warnings. The first steps were stopped after six on purpose, which the DFT code can call a failure.", "run_times": ["relaxations with a learned potential, and not DFT (100 atoms): 53 s on one shared H100.", "search for poses with the learned potential PET-MAD-S 1.6.0 and D3 (100 atoms): 1,135 s on 16 vCPUs (AMD EPYC).", "r²SCAN+rVV10 first steps from several poses in the DFT code, 3 runs (100 atoms): 1,320 to 4,148 s each on 8 vCPUs (AMD EPYC, Intel Xeon).", "r²SCAN+rVV10 relaxation, 4 runs (100 atoms): 671 to 3,072 s each on 8 vCPUs (AMD EPYC, Intel Xeon).", "r²SCAN+rVV10 single point, 3 runs (100 atoms): 247 to 614 s each on 16 vCPUs (AMD EPYC).", "run in the DFT code that needed more memory, 2 runs: 134 to 581 s each on 8 vCPUs (AMD EPYC, Intel Xeon).", "rev-vdW-DF2 relaxation (100 atoms): 968 s on 8 vCPUs (AMD EPYC).", "rev-vdW-DF2 single point (100 atoms): 255 s on 16 vCPUs (Intel Xeon).", "vdW-DF2 relaxation (100 atoms): 1,151 s on 16 vCPUs (Intel Xeon).", "vdW-DF2 single point (100 atoms): 299 s on 16 vCPUs (Intel Xeon)."]}